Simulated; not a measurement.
{"formula": "SrSnO3", "space_group": "Cmcm", "property": "elastic stiffness", "method": {"name": "r²SCAN, from the stresses under strains of about 1% with the atoms relaxed, at 0 K", "program": "dft", "known_error": "In our tests of r²SCAN on semiconductors and insulators without moments, the bulk modulus was typically 6% from the measured one (167 crystals), and the shear modulus 4%, mostly too high (57)."}, "notes": ["The constants are the independent ones, in Voigt's notation, with x along a and y in the plane of a and b.", "The first three moduli are a polycrystal's, as Hill's means of Reuss's and Voigt's bounds, and they give the sound speeds and the Debye temperature. The hydrostatic bulk modulus is a single crystal's, in the limit of zero pressure. The minimum conductivity is Cahill's estimate of what vibrations alone would carry in the same solid fully disordered, at high temperature, and isn't the crystal's.", "An elastically stable crystal can still have unstable vibrations.", "The values leave out spin–orbit coupling.", "The remaining notes are on the crystal's structure and ground state.", "The gap in r²SCAN is typically 20 to 30% too narrow, by our tests."], "structure": {"cell": {"a": 3.187, "b": 10.78, "c": 7.706}, "sites": [["Sr", "4c", 0, 0.2562, 0.25], ["Sn", "4a", 0, 0, 0], ["O", "4c", 0, 0.9337, 0.25], ["O", "8f", 0, 0.3748, 0.5489]], "relaxed_in": "r²SCAN", "starting_structure": "a calculated one from the Alexandria database"}, "values": {"bulk_modulus_GPa": 143, "shear_modulus_GPa": 79.6, "young_modulus_GPa": 201, "poisson_ratio": 0.27, "elastically_stable": true, "elastic_constants_GPa": {"C11": 330, "C12": 62.8, "C13": 52.2, "C22": 209, "C23": 118, "C33": 294, "C44": 85.6, "C55": 60.6, "C66": 70.0}, "density_g_per_cm3": 6.38, "hydrostatic_bulk_modulus_GPa": 142, "bulk_modulus_bounds_GPa": [142, 144], "shear_modulus_bounds_GPa": [76.0, 83.3], "universal_anisotropy_index": 0.5, "bulk_over_shear_modulus": 1.79, "young_moduli_along_x_y_z_GPa": [310, 156, 227], "linear_compressibilities_along_x_y_z_per_TPa": [2.15, 3.16, 1.75], "longitudinal_sound_speed_km_per_s": 6.25, "transverse_sound_speed_km_per_s": 3.53, "mean_sound_speed_km_per_s": 3.93, "debye_temperature_K": 494, "minimum_lattice_thermal_conductivity_W_per_m_K": 1.3}, "measured": ["Measured on SrSnO3 (perovskite, Pnma): density 6.434 g/cm³ (from unit-cell volume).", "Measured on SrSnO3 (orthorhombic, Pnma): density 6.56 g/cm³ (powder, X-ray density)."], "ground_state": {"method": "r²SCAN", "program": "dft", "energy_above_hull_meV_per_atom": 68, "magnetic_order": "none"}, "notes_on_the_results": {"notes": ["The remaining notes are on the crystal's structure and ground state.", "The crystal lies 68 meV per atom above another structure of this formula, a measured one (COD 9014162) in space group Pnma."]}, "run_times": {"this_property": ["r²SCAN relaxation in a fixed cell for the elastic constants, 6 runs (10 atoms, 144 k-points): from 5 s (3 steps) to 12 s (4 steps) on 16 vCPUs, summing to 54 s."]}}